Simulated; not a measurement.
{"property": "hyperfine couplings of a paramagnetic defect, as ESR and ENDOR would see them", "host": "monoclinic HfO₂", "formula": "HfO2", "defect": "Tc on a site of Hf", "symbol": "Tc_Hf", "charge": -2, "spin_S": "1/2", "method": "Every coupling is calculated by DFT, and not measured, in the plane-wave PAW program VASP 6.6.1 (a patched build), with the tensors as in Szász, Hornos, Marsman and Gali (Phys. Rev. B 88, 075202). Each is under its method's name: the screened hybrid HSE06; DD-PBE0, an unscreened hybrid with a share of 1/ε∞ = 0.22 of exact exchange (with ε∞ from r²SCAN in our DFT code); the meta-GGA r²SCAN; or the GGA PBEsol. With less exact exchange a trapped carrier tends to spread further. The cell has 144 sites, on r²SCAN's lattice from our DFT code, with the Γ point alone, a cutoff of 400 eV and the PAW files Hf_sv, O and Tc_sv_GW. The starting structure and the spin came from an earlier search over sites, shapes and spins, in r²SCAN and HSE06 in our DFT code. HSE06 relaxed it at that spin, aiming at forces under 0.05 eV/Å. Each method was then made self-consistent at that one structure and spin, from HSE06's orbitals. The contact term includes VASP's perturbative term for the core's polarisation at O and Tc, which VASP finds with a GGA's potential in every method. It leaves out the frozen core's polarisation at Hf. No quadrupole coupling is given for Hf, as the field gradient there depends too much on the PAW file or on spin–orbit coupling. The calculation is scalar-relativistic, with no spin–orbit coupling, and so has no g shift and no orbital term. It has no vibrations either. Nuclear spins, moments and abundances are from EasySpin's table, after Stone (IAEA INDC(NDS)-0658 and 0650).", "lab_check": "For transition-metal guests' own nuclei, the method missed its check against 28 measured couplings: HSE06's median error in a coupling's size was 39%, with 8 within 30%. DD-PBE0's was 39%, r²SCAN's 51% and PBEsol's 48%. Even the 16 d³ and d⁵ ions of V to Fe, which have little orbital moment, were all too small in size in HSE06, by 30 to 57%. The 5 d⁷ and d⁸ ions of Co, Ni and Cu, whose orbital term is left out, were all too large, by 15 to 216%. For nuclei other than transition-metal guests' own, the method passed its check against 73 measured couplings of 45 centres: HSE06's median error in a coupling's size was 7%, with 65 within 30%. DD-PBE0's was 7%, r²SCAN's 10% and PBEsol's 19%. HSE06's median error in 16 measured quadrupole couplings' sizes was 8%, and 58 of 71 centres had the point group of their source's model. Signs weren't checked, and many of the measured values were read from abstracts or from others' tables. Another 8 measured centres have no finished calculation.", "known_error": "In tests in HSE06 on a few centres, the largest coupling of the atom with the most spin changed by up to 7% in a cell twice as large (5 centres, in SiC, AlN, Si₃N₄ and HfO₂), by up to 3% with a higher cutoff and finer grids (9 centres), and by under 1% when relaxed further (10). In the first two of those tests, weaker couplings changed by up to 11% and 6%. All of those were at the Γ point. For five more centres in smaller cells of InGaZnO₄, In₂O₃ and ZnO, three of them at a mean-value point, the higher cutoff and finer grids changed none by over 4%. In narrower gaps the spin reaches further, and the errors are larger: for Se⁺ in Si, in PBEsol, 512 sites on a mesh changed the nearest Si's coupling by about 20%, and a weaker one by over a factor of two. Each PAW file was tested on a few small radicals or free ions, against all-electron X2C in PySCF in the same functional, with the coupling's operator by our own code. Each isotope below has VASP's error in a for the worst test with s-like spin, and for the worst with pure p or d spin, whose a comes from polarisation alone, where there was such a test. Those errors are percentages of the all-electron HSE06 value, and a positive one lies on the side away from zero. With p or d spin, much of r²SCAN's and PBEsol's difference from HSE06 in a is this error in the core's treatment, so b and the atoms' spins compare the functionals more fairly. The field gradients weren't tested in that way. Quadrupole couplings of B, Zn, Ga, Ge and In may be somewhat off. Searching 47 defects again, with three times the random moves, found a state that was over 0.1 eV lower at 5 of their 154 stable charges (3%), all in oxides.", "definitions": "Couplings are for H = S·A·I, with the state's whole spin S, and include the sign of the isotope's magnetic moment. The isotropic part a is the contact term. The axial part b is half of the dipolar principal value of largest size, so an axial tensor has a + 2b along its axis and a − b across it. At g = 2, 28.0 MHz splits a line by 1 mT. Vzz is the electric field gradient's principal value of largest size, and η is |Vxx − Vyy|/|Vzz|. In the methods other than HSE06, b and Vzz are from the principal values whose axes lie nearest to HSE06's. An atom's spin is the net spin, in electrons, of all the space that is nearer to it than to any other atom, so a vacancy's is shared among its neighbours. The parts by angular momentum are those within its PAW sphere, which misses much of a diffuse orbital and can take in some of a neighbour's. Places are in Å from the defect's middle. They and the axes are in the Cartesian frame of the primitive cell below. A small v is a vacancy.", "notes": ["Another state, with S = 3/2, was relaxed too, and in HSE06 lies 0.20 eV above this one.", "Spin lies in the d shell of Tc. Except in high-spin d⁵ and octahedral d³, the missing orbital term can change its couplings by up to a factor of three, or even their sign."], "structure_in_HSE06": {"in_words": "One Tc lies on a 7-fold site of Hf, with 7 O at 2.07 to 2.66 Å.", "atoms_as_element_x_y_z_spin": ["Tc 0.00 0.00 0.00 0.88", "O 0.77 0.75 1.77 0.03", "O 1.79 -1.06 0.07 0.02", "O 1.16 1.58 -0.94 0.00", "O -1.12 -1.59 1.01 0.01", "O -1.71 1.23 0.84 0.01", "O -0.67 -1.44 -1.71 0.01", "O -1.27 1.22 -2.00 0.04"]}, "spin_on_all_atoms_by_element": {"HSE06": {"Hf": 0.0, "O": 0.13, "Tc": 0.88}, "DD-PBE0": {"Hf": 0.0, "O": 0.13, "Tc": 0.88}, "r²SCAN": {"Hf": -0.02, "O": 0.13, "Tc": 0.89}, "PBEsol": {"Hf": -0.01, "O": 0.15, "Tc": 0.86}}, "isotopes": {"⁹⁹Tc": {"I": "9/2", "γ/2π_MHz/T": 9.629, "Q_barn": -0.129, "natural_abundance_percent": 0.0, "tests_on_radicals": {"with pure d spin": {"all_electron_a_in_HSE06_MHz": -621, "VASP's_error_percent": {"HSE06": 1, "r²SCAN": 2, "PBEsol": 0}}}}, "¹⁷O": {"I": "5/2", "γ/2π_MHz/T": -5.774, "Q_barn": -0.0256, "natural_abundance_percent": 0.038, "tests_on_radicals": {"with s-like spin": {"all_electron_a_in_HSE06_MHz": -275, "VASP's_error_percent": {"HSE06": 3, "r²SCAN": 15, "PBEsol": 6}}, "with pure p spin": {"all_electron_a_in_HSE06_MHz": -58.8, "VASP's_error_percent": {"HSE06": 5, "r²SCAN": 69, "PBEsol": 19}}, "VASP's_error_in_b_in_HSE06_percent": 2}}, "¹⁷⁷Hf": {"I": "7/2", "γ/2π_MHz/T": 1.728, "Q_barn": 3.37, "natural_abundance_percent": 18.6, "tests_on_radicals": {"with pure d spin": "none", "with s-like spin": {"all_electron_a_in_HSE06_MHz": 511, "VASP's_error_percent": {"HSE06": 10, "r²SCAN": 10, "PBEsol": 12}}, "VASP's_error_in_b_in_HSE06_percent": -7}}}, "about_the_shells": "No symmetry was imposed on the runs. The approximate point group has those of the crystal's operations that keep the nearby atoms within 0.07 Å (0.2 Å in a flexible network, if its bonds match), and the main spins and their couplings within 15%, in HSE06 or on a mesh if one was run. Spins and tensors are averaged over it, since the supercell and its k-point often have less symmetry than the defect. Where they split like nuclei by more than that, the group found is too low. A shell is the nuclei of one element that lie about as far from the defect's middle and whose principal values match within about 5% of the largest, by symmetry or by chance. Its values are their mean, and its place, neighbours and axis are those of one of them. Only the defect's own atoms, those with the most spin and the most strongly coupled are given, and none that lies nearly as close to the defect's image in the next cell. The values are for one frozen structure, whose spin can be gathered on fewer atoms than ESR finds. A real centre that hops or tunnels between like distortions shows their average, and one on another of the host's sites may differ.", "approximate_point_group": "C1", "shells": [{"nucleus": "⁹⁹Tc", "count": 1, "role": "the defect's own and the one with the most spin in HSE06", "place_Å": "0.00 0.00 0.00", "neighbours": "6 O at 2.07 to 2.33 Å", "spin_on_each_atom": {"HSE06": 0.877, "DD-PBE0": 0.875, "r²SCAN": 0.889, "PBEsol": 0.858}, "spin_in_its_sphere_in_HSE06": {"s": 0.003, "p": 0.001, "d": 0.804, "f": 0.001}, "isotropic_a_MHz": {"HSE06": -367, "DD-PBE0": -370, "r²SCAN": -429, "PBEsol": -239}, "core's_part_of_a_in_HSE06_MHz": -77.3, "axial_b_MHz": {"HSE06": 97.7, "DD-PBE0": 98.1, "r²SCAN": 68.5, "PBEsol": 110}, "principal_values_in_HSE06_MHz": [-548, -380, -171], "quadrupole_coupling_eQVzz/h_MHz": {"HSE06": 24.9, "DD-PBE0": 24.8, "r²SCAN": 23.0, "PBEsol": 24.0}, "η_in_HSE06": 0.95}, {"nucleus": "¹⁷O", "count": 1, "place_Å": "-1.27 1.22 -2.00", "from_the_nearest_atom_with_the_most_spin_Å": 2.66, "neighbours": "3 Hf at 2.08 to 2.12 Å", "spin_on_each_atom": {"HSE06": 0.041, "DD-PBE0": 0.042, "r²SCAN": 0.042, "PBEsol": 0.05}, "spin_in_its_sphere_in_HSE06": {"s": 0.004, "p": 0.025}, "isotropic_a_MHz": {"HSE06": -33.2, "DD-PBE0": -33.2, "r²SCAN": -35.4, "PBEsol": -33.4}, "core's_part_of_a_in_HSE06_MHz": 3.94, "axial_b_MHz": {"HSE06": -5.66, "DD-PBE0": -5.75, "r²SCAN": -6.23, "PBEsol": -6.69}, "principal_values_in_HSE06_MHz": [-44.5, -27.6, -27.5], "axis_of_b_in_HSE06": "0.48 -0.49 0.72", "quadrupole_coupling_eQVzz/h_MHz": {"HSE06": 1.55, "DD-PBE0": 1.5, "r²SCAN": 1.38, "PBEsol": 1.04}, "η_in_HSE06": 0.5}, {"nucleus": "¹⁷O", "count": 1, "place_Å": "-1.71 1.23 0.84", "from_the_nearest_atom_with_the_most_spin_Å": 2.27, "neighbours": "3 Hf at 2.08 to 2.23 Å and 1 Tc at 2.27 Å", "spin_on_each_atom": {"HSE06": 0.012, "DD-PBE0": 0.012, "r²SCAN": 0.013, "PBEsol": 0.014}, "spin_in_its_sphere_in_HSE06": {"s": 0.001, "p": 0.006}, "isotropic_a_MHz": {"HSE06": -8.66, "DD-PBE0": -8.69, "r²SCAN": -11.3, "PBEsol": -8.32}, "core's_part_of_a_in_HSE06_MHz": 1.01, "axial_b_MHz": {"HSE06": -2.51, "DD-PBE0": -2.54, "r²SCAN": -2.97, "PBEsol": -2.71}, "principal_values_in_HSE06_MHz": [-13.7, -6.59, -5.7], "axis_of_b_in_HSE06": "0.86 -0.45 0.22", "quadrupole_coupling_eQVzz/h_MHz": {"HSE06": -1.35, "DD-PBE0": -1.4, "r²SCAN": -1.53, "PBEsol": -1.84}, "η_in_HSE06": 0.55}, {"nucleus": "¹⁷O", "count": 1, "place_Å": "-0.67 -1.44 -1.71", "from_the_nearest_atom_with_the_most_spin_Å": 2.33, "neighbours": "3 Hf at 2.10 to 2.19 Å and 1 Tc at 2.33 Å", "spin_on_each_atom": {"HSE06": 0.01, "DD-PBE0": 0.01, "r²SCAN": 0.01, "PBEsol": 0.012}, "spin_in_its_sphere_in_HSE06": {"s": 0.001, "p": 0.002}, "isotropic_a_MHz": {"HSE06": -8.4, "DD-PBE0": -8.56, "r²SCAN": -10.1, "PBEsol": -9.74}, "core's_part_of_a_in_HSE06_MHz": 0.33, "axial_b_MHz": {"HSE06": -1.64, "DD-PBE0": -1.66, "r²SCAN": -2.04, "PBEsol": -1.84}, "principal_values_in_HSE06_MHz": [-11.7, -6.95, -6.57], "axis_of_b_in_HSE06": "0.50 0.07 0.86", "quadrupole_coupling_eQVzz/h_MHz": {"HSE06": -1.04, "DD-PBE0": -1.05, "r²SCAN": -1.0, "PBEsol": -1.24}, "η_in_HSE06": 0.48}, {"nucleus": "¹⁷⁷Hf", "count": 1, "place_Å": "2.45 -0.39 1.92", "from_the_nearest_atom_with_the_most_spin_Å": 3.13, "neighbours": "7 O at 2.03 to 2.27 Å", "spin_on_each_atom": {"HSE06": 0.0, "DD-PBE0": 0.0, "r²SCAN": 0.0, "PBEsol": 0.001}, "spin_in_its_sphere_in_HSE06": {"d": -0.001}, "isotropic_a_MHz": {"HSE06": 10.6, "DD-PBE0": 11.0, "r²SCAN": 11.2, "PBEsol": 14.7}, "axial_b_MHz": {"HSE06": -0.18, "DD-PBE0": -0.18, "r²SCAN": -0.17, "PBEsol": -0.2}, "principal_values_in_HSE06_MHz": [10.9, 10.7, 10.3], "axis_of_b_in_HSE06": "-0.13 0.62 0.78"}, {"nucleus": "¹⁷O", "count": 1, "place_Å": "0.77 0.75 1.77", "from_the_nearest_atom_with_the_most_spin_Å": 2.07, "neighbours": "2 Hf at 2.00 to 2.03 Å and 1 Tc at 2.07 Å", "spin_on_each_atom": {"HSE06": 0.029, "DD-PBE0": 0.029, "r²SCAN": 0.031, "PBEsol": 0.037}, "spin_in_its_sphere_in_HSE06": {"p": 0.009}, "isotropic_a_MHz": {"HSE06": 1.67, "DD-PBE0": 1.56, "r²SCAN": -0.23, "PBEsol": 0.58}, "core's_part_of_a_in_HSE06_MHz": 1.86, "axial_b_MHz": {"HSE06": -4.19, "DD-PBE0": -4.22, "r²SCAN": -4.25, "PBEsol": -4.96}, "principal_values_in_HSE06_MHz": [7.01, -6.7, 4.71], "axis_of_b_in_HSE06": "-0.16 0.97 -0.20", "quadrupole_coupling_eQVzz/h_MHz": {"HSE06": -1.77, "DD-PBE0": -1.79, "r²SCAN": -1.88, "PBEsol": -2.26}, "η_in_HSE06": 0.88}, {"nucleus": "¹⁷⁷Hf", "count": 1, "place_Å": "-0.44 2.21 2.38", "from_the_nearest_atom_with_the_most_spin_Å": 3.28, "neighbours": "7 O at 2.00 to 2.25 Å", "spin_on_each_atom": {"HSE06": 0.0, "DD-PBE0": 0.0, "r²SCAN": -0.003, "PBEsol": 0.001}, "isotropic_a_MHz": {"HSE06": 6.2, "DD-PBE0": 6.39, "r²SCAN": 7.25, "PBEsol": 8.33}, "axial_b_MHz": {"HSE06": 0.26, "DD-PBE0": 0.27, "r²SCAN": 0.3, "PBEsol": 0.38}, "principal_values_in_HSE06_MHz": [6.72, 6.02, 5.86], "axis_of_b_in_HSE06": "-0.54 0.81 0.21"}, {"nucleus": "¹⁷O", "count": 1, "place_Å": "1.79 -1.06 0.07", "from_the_nearest_atom_with_the_most_spin_Å": 2.08, "neighbours": "2 Hf at 1.98 to 2.08 Å and 1 Tc at 2.08 Å", "spin_on_each_atom": {"HSE06": 0.024, "DD-PBE0": 0.024, "r²SCAN": 0.025, "PBEsol": 0.028}, "spin_in_its_sphere_in_HSE06": {"p": 0.005}, "isotropic_a_MHz": {"HSE06": 2.42, "DD-PBE0": 2.26, "r²SCAN": 1.11, "PBEsol": 0.88}, "core's_part_of_a_in_HSE06_MHz": 1.03, "axial_b_MHz": {"HSE06": -2.8, "DD-PBE0": -2.83, "r²SCAN": -2.8, "PBEsol": -3.11}, "principal_values_in_HSE06_MHz": [6.17, 4.27, -3.19], "axis_of_b_in_HSE06": "-0.34 0.17 0.93", "quadrupole_coupling_eQVzz/h_MHz": {"HSE06": -1.59, "DD-PBE0": -1.59, "r²SCAN": -1.62, "PBEsol": -1.9}, "η_in_HSE06": 0.58}], "agreement_between_methods": {"about": "Each is against HSE06. The overlap is 1 − Σ|s − s′|/Σ(|s| + |s′|) over all atoms, and is 1 where their spins are the same. The counts and the mean are over the shells above that have a principal value of 5 MHz or more in HSE06, and the mean is of the changes' sizes, in the principal value whose axis lies nearest to that of HSE06's largest. DD-PBE0 has nearly HSE06's share of exact exchange in this host, so their agreement is little test.", "DD-PBE0": {"overlap_of_the_atoms'_spins": 1.0, "shells_with_the_same_sign_of_a": "8 of 8", "same_strongest_shell": true, "mean_change_in_the_largest_principal_value_percent": 2}, "r²SCAN": {"overlap_of_the_atoms'_spins": 0.98, "shells_with_the_same_sign_of_a": "7 of 8", "same_strongest_shell": true, "mean_change_in_the_largest_principal_value_percent": 16}, "PBEsol": {"overlap_of_the_atoms'_spins": 0.97, "shells_with_the_same_sign_of_a": "8 of 8", "same_strongest_shell": true, "mean_change_in_the_largest_principal_value_percent": 17}}, "host_crystal": {"space_group": "P2_1/c", "primitive_cell_Å": ["5.1136 0.0000 -0.0068", "0.0000 5.1816 0.0000", "-0.8647 0.0000 5.2237"], "supercell_matrix": [[-1, 2, -1], [1, 2, 1], [2, -1, -1]], "nearest_image_Å": 12.4}, "run_times": ["a rough start in PBEsol or PBEsol+U, an HSE06 relaxation, and the couplings in HSE06 and then in the three other methods, in VASP (144 atoms): 7,626 s on 16 vCPUs (AMD EPYC).", "a rough start in PBEsol or PBEsol+U and an HSE06 relaxation of the other state, in VASP (144 atoms): 4,426 s on 16 vCPUs (Intel Xeon)."]}